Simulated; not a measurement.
{"formula": "Y2ScInS6", "space_group": "R3", "property": "point defect", "of": {"defect": "Zr on Y's site", "site": ["Y", "3a", 0, 0, 0]}, "method": {"name": "r²SCAN supercell at one k-point, searched from several starting structures in PBEsol, corrected for its size, and set against HSE06's band edges", "program": "VASP 6.6.1, with our DFT code for the band edges and the permittivity, and pydefect 0.10.1 for the correction"}, "notes": ["Charges from +1 to −1 were calculated, in a supercell of 50 atoms whose images lie 9.8 Å apart. There, at one mean-value k-point, away from Γ, VASP relaxed eleven defect structures with PBEsol, and then, with r²SCAN, the best at each charge that the defect held. A relaxation stops, often at its first step in the second functional, once it is predicted to gain under 4 meV more in the first or 8 meV in the second, and that gain is counted. One that runs out of steps may have up to 50 meV left. The size correction (after Kumagai and Oba) uses a static permittivity of 18 to 20 by axis. Of two sites it is on the one that is lowest at a charge of +1, by 0.07 eV in PBEsol. Its other charges were started only there, and on another site its levels may differ.", "The remaining notes are on the crystal's structure and ground state.", "The gap in r²SCAN is typically 20 to 30% too narrow, by our tests."], "caution": "Some of these results are doubtful; see the notes after them.", "values": {"host_band_gap_eV": 2.65, "stable_charges": [1, 0], "further_charges_may_be_stable": true, "transition_levels": [{"charges": "+1/0", "above_valence_band_eV": null, "below_conduction_band_eV": null}], "formation_energy_with_fermi_level_at_valence_band_top_eV": {"+1": -1.57, "0": null}, "formation_energy_with_fermi_level_in_mid_gap_eV": -0.25, "growth_for_these_energies": {"favours_the_defect": "most", "chemical_potentials_from_elements_at_0_K_eV": {"Zr": -3.35, "Y": -4.48}, "in_equilibrium_with": ["the phases into which the crystal would decompose, in its place", "solid In₂S₃ from the Materials Project", "solid Y₂S₃ (structure by analogy)", "solid InS from the Materials Project", "solid Y₂ZrS₅ from the Materials Project"]}, "unpaired_electrons": {"+1": 0, "0": 1}}, "structure": {"cell": {"a": 6.731, "c": 17.961}, "sites": [["Y", "3a", 0, 0, 0], ["Y", "3a", 0, 0, 0.4954], ["Sc", "3a", 0, 0, 0.6978], ["In", "3a", 0, 0, 0.2024], ["S", "9b", 0.0415, 0.348, 0.7683], ["S", "9b", 0.0427, 0.684, 0.2684]], "relaxed_in": "r²SCAN", "starting_structure": "a calculated one from the Alexandria database"}, "ground_state": {"method": "r²SCAN", "program": "our DFT code", "energy_above_hull_meV_per_atom": 52, "magnetic_order": "none"}, "notes_on_the_results": {"notes": ["Aligned by the mean electrostatic potential, HSE06's valence-band top lies 0.36 eV below r²SCAN's, and its conduction-band bottom 0.22 eV above r²SCAN's, whose gap is 2.06 eV with the supercell's settings. Unless it is said below, a deep level stays put while those edges move, so its depth changes by that edge's shift.", "It isn't known whether the defect can turn negative.", "At a charge of +1, it has 6 S at 2.57 to 2.62 Å, where Y had 6 S at 2.71 to 2.75 Å. At a charge of 0 the defect has the localised electron. 25% of its orbital is on one In, with 14% on one Zr and 8% on one Sc, up to 4.8 Å away. The In's 6 bonds to S, of 2.56 to 2.74 Å, lengthen by between 0.05 and 0.11 Å.", "These energies put the crystal 52 meV per atom above its competing phases of other formulas, so it is taken as level with them, which narrows the chemical potentials' range or fixes them.", "The following capture's numbers are only for information, and aren't settled, since the energy of one of its two charges isn't. At a charge of 0 the defect can capture a hole from the valence-band top, which frees 2.29 eV. The atoms then move, by 1.6 amu^½ Å in mass-weighted distance, and give 0.30 eV to phonons, so the emission peaks at 1.99 eV. Of that relaxation, 0.14 eV is the correction for the cell's size, mostly for the ions' polarisation beyond it. The motion and its forces are only those within the cell. By the forces that set off that motion, the phonons' mean energy is 34 meV, and so the Huang–Rhys factor is 9.1. That makes the band 0.24 eV wide at half its height in the cold, and 0.32 eV at 300 K. The two states' parabolas cross 3.2 eV up, which is the classical barrier to capture without light. Any error in HSE06's gap passes into these energies.", "Where Zr has a partly filled d or f shell, its levels are less sure, since r²SCAN misplaces such a shell. At a charge of −1 the extra electrons spread widely from each of the search's usual starting structures that settled in PBEsol, whose conduction band lies too low. So four distorted starting structures were relaxed again at a k-point where that band lies 0.29 eV higher. None gave a settled structure with those electrons localised in the gap. A DX centre isn't ruled out.", "At a charge of 0 the electron is loosely trapped. In our tests such ones came out up to 1.1 eV deeper than in HSE06, so that charge's energy and levels aren't settled.", "These numbers aren't settled, and are only for information. With the Fermi level at the valence-band top, the formation energy came out at 0.72 eV at a charge of 0. A localised carrier's energy is from an orbital of the distorted cell without it, and moves with its band edge from r²SCAN to HSE06. Counted from the valence-band top, the runs put the level (+1/0) at 2.29 eV.", "With the Fermi level less than 1.57 eV above the valence-band top its energy is below zero, so it would form until it had pushed the Fermi level back. No growth is in equilibrium with so unstable a crystal. Its own atoms' chemical potentials are on average 0.05 eV higher than those that are used, and one element's may be many times that, which would shift the formation energies, but not the levels.", "Only the nearest neighbours are listed, so longer bonds may be left out. HSE06 often makes so wide a gap too narrow, by a few tenths of an eV or, in the widest, by over 2 eV, so levels may lie further from one edge or both than is given, and one just inside the true gap may be missed. The edges' error also passes into the formation energies of charged states, and of those with a shallow or localised carrier."], "on_the_method": {"known_error": "Twenty donors' levels were 0.15 eV from measured ones on average, but the seven deeper than 0.1 eV were 0.4 off and the worst 1.4; formation energies were 0.5 eV off for Schottky and Frenkel pairs, nearly all in halides, and a like calculation of neutral oxygen vacancies was 0.8 eV off."}}, "run_times": {"this_property": ["Our DFT code, r²SCAN single point (10 atoms, 50 k-points): 8 s on 4 vCPUs (Intel Xeon).", "Our DFT code, HSE06 single point with band energies (10 atoms, 50 k-points, bands at 2 k-points): 43 s on 16 vCPUs (AMD EPYC).", "Our DFT code, r²SCAN single point with band energies (10 atoms, 98 k-points, bands at 4 k-points): 13 s on 4 vCPUs (Intel Xeon).", "Our DFT code, r²SCAN DFPT Γ-point phonons, permittivity and Born charges with their ground state (10 atoms, 4×4×4 k-mesh, further k-points of its own for the field's response): 39 s on 16 vCPUs (Intel Xeon).", "pydefect, finite-size charge corrections, 17 runs: 1 to 3 s each on 4 vCPUs (AMD EPYC), summing to 38 s.", "Its runs, timed or not, include those on the perfect crystal, and any on an element, but not those behind its hull of competing phases."]}}